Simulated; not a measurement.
{"formula": "Ni2PtSb6", "space_group": "P-31m", "property": "orbital make-up of the electronic states", "method": {"name": "r²SCAN, with Löwdin's projections of the states", "program": "our DFT code", "known_error": "In our tests on 61 crystals, our DFT code and VASP agreed within 0.05 eV on a centre and 1 point on a share nine times in ten, but another choice of orbitals often changes a share by 10 to 60% of itself, and typically moves a centre by 0.1 eV, or by 0.3 for an early metal's d and 0.7 for a metal's p."}, "notes": ["Our DFT code projects the states on free atoms' orbitals, made orthogonal by Löwdin's method, and our own script averages over energy, so counts and shares are approximate.", "A shell's centre is the mean energy of the middle 80% of its filled states, over all its element's atoms, and its marks are the means around their 10% and 90% points. Its count includes its share of the bonds, so a formally empty shell has one too.", "Energies are from the Fermi level, and states are counted down to −12 eV, or −17 for Sb 5s and Sb 5p. A shell may have gaps between its marks, so its centre is a mean and needn't be a level. Weight in a distant band can pull a mark far out, and the centre too.", "Densities of states are of both spins, and are converged to about 5%, except beside narrow peaks and in dips. Those at the Fermi level are averaged over about 0.1 eV, so beside a steep edge they take in its tail.", "The rest of the states lies in shells that aren't named, such as most elements' outer s, or in no orbital, as between the atoms. Most metals' empty p shells aren't projected on, so their neighbours' counts and shares take in part of that weight.", "These states are calculated without spin–orbit coupling, which would split Pt 5d and Sb 5p."], "values": {"filled_shells": {"Ni 3d": {"electrons_per_atom": 8.9, "centre_eV": -2.67, "lower_mark_eV": -3.9, "upper_mark_eV": -1.6}, "Pt 5d": {"electrons_per_atom": 9.0, "centre_eV": -4.09, "lower_mark_eV": -6.0, "upper_mark_eV": -2.6}, "Sb 5s": {"electrons_per_atom": 1.8, "centre_eV": -9.53, "lower_mark_eV": -11.8, "upper_mark_eV": -4.3}, "Sb 5p": {"electrons_per_atom": 3.3, "centre_eV": -3.46, "lower_mark_eV": -7.4, "upper_mark_eV": -0.9}}, "states_at_the_fermi_level_per_eV_per_atom": 0.27, "mean_states_per_eV_per_atom_in_ranges_from_the_fermi_level": {"−1.5 to 0 eV": 0.43, "−0.3 to 0 eV": 0.24, "0 to 0.3 eV": 0.34, "0 to 1.5 eV": 0.42}, "shares_at_the_fermi_level_percent": {"Sb 5p": 51, "Ni 3d": 24, "Sb 5s": 15, "Pt 5d": 5, "the rest": 4}, "states_at_the_fermi_level_per_eV_per_atom_of_its_element": {"Ni 3d": 0.3, "Pt 5d": 0.13, "Sb 5s": 0.061, "Sb 5p": 0.21}}, "structure": {"cell": {"a": 6.673, "c": 5.148}, "sites": [["Ni", "2c", "1/3", "2/3", 0], ["Pt", "1b", 0, 0, 0.5], ["Sb", "6k", 0.3617, 0, 0.2635]], "relaxed_in": "r²SCAN", "starting_structure": "a calculated one from the Alexandria database"}, "ground_state": {"method": "r²SCAN", "program": "our DFT code", "energy_above_hull_meV_per_atom": 40, "magnetic_order": "none"}, "notes_on_the_results": {"notes": ["Within 1.5 eV of the Fermi level the density of states, per eV and atom and averaged over about 0.1 eV, is highest (0.68) at the lower end of that range. Within 1.5 eV of the Fermi level it is lowest (0.23) at −0.10 eV."]}, "run_times": {"this_property": ["Our DFT code, r²SCAN single point with density of states (9 atoms, 252 k-points, 1,872-point k-mesh for the density of states): 19 s on 16 vCPUs (AMD EPYC)."]}}